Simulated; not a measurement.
{"formula": "NaLiYb2F8", "space_group": "Cmcm", "property": "lattice thermal conductivity", "of": {"temperature_K": 300}, "method": {"name": "the phonons' Boltzmann equation by relaxation times, with three-phonon and isotope scattering but none by spins, and wave-like tunnelling between branches, on forces from r²SCAN", "program": "The DFT code and phono3py 4.13, with our own scripts for the force constants", "known_error": "In our tests near 300 K, some in PBEsol, crystals that were too anharmonic for this method or had imaginary modes came out at 0.3 to 4 times the measured value."}, "notes": ["The forces are those of the ferromagnetic state that was calculated, at 0 K. Heat that the spins carry is left out, and so is their scattering of phonons. That scattering would lower the lattice's part, above all where the spins are disordered. In our test at 300 K, MnF₂, MnO and MnTe, and NiO and Fe₂O₃ with a U, came out at 0.7 to 1.4 times their measured conductivities, but Cr₂O₃ at 3.4 times.", "An element's sites are numbered in the order in which the structure lists them.", "Wavevectors q are in the reciprocal axes of the conventional cell.", "The values leave out spin–orbit coupling.", "The remaining notes are on the crystal's structure and ground state.", "r²SCAN binds trivalent Yb too weakly, by about 0.6 eV for each Yb atom beyond its usual error, and divalent YbCl₂ by 0.4, in our tests against measurement. It also puts Yb's filled 4f levels too high, which narrows the gap of a compound of divalent Yb or closes it.", "Beside the open 4f shell of trivalent Ce, Eu or Yb, the gap in r²SCAN usually opens at the 4f levels, and was 4 to 8 times too narrow in our tests on five oxides.", "With spin–orbit coupling a gap in r²SCAN is usually too narrow, so it needn't be nearer the real one than the gap without.", "r²SCAN can choose the wrong magnetic order, or give one to a crystal that really has none."], "caution": "Some of these results are doubtful; see the notes after them.", "structure": {"cell": {"a": 10.312, "b": 8.193, "c": 6.941}, "sites": [["Na", "4c", 0, 0.3412, 0.25], ["Li", "4a", 0, 0, 0], ["Yb", "8g", 0.1873, 0.7368, 0.25], ["F", "4c", 0, 0.6099, 0.25], ["F", "4c", 0, 0.9141, 0.25], ["F", "8g", 0.2185, 0.4733, 0.25], ["F", "16h", 0.1375, 0.2004, 0.0507]], "relaxed_in": "r²SCAN", "starting_structure": "a measured one from the Crystallography Open Database"}, "values": {"conductivity_W_per_m_K": null}, "ground_state": {"method": "r²SCAN", "program": "dft", "energy_above_hull_meV_per_atom": 15, "magnetic_order": "ferromagnetic", "kind_of_order_is_decided_in_this_method": false}, "notes_on_the_results": {"notes": ["The conductivity isn't settled, since the fitted force constants give imaginary phonons, among them one of 59i cm⁻¹ at q = (0, 2/3, 0) (in the Brillouin zone of Cmcm), moving the atoms mostly along c, with 91% of its kinetic energy on F (54% on F1 and 22% on F3), so the crystal is probably unstable at 0 K in this method.", "With the imaginary modes simply left out, phono3py gives 0.90 W/(m K) at 300 K, as a mean over directions, with principal values from 0.85 to 0.96. That is by relaxation times and tunnelling, and without four-phonon scattering. It may be far off, and counts as no value. In our test in DFT, five real crystals with modes of up to 110i cm⁻¹ came out at 0.3 to 1.9 times their measured conductivities.", "Its harmonic spectrum, by frozen waves, isn't settled, since shifts of the atoms by about 0.003 Å changed the energy or the moments by more than harmonic forces allow. So its stability isn't known, and the same may have spoilt the numbers here.", "The remaining notes are on the crystal's structure and ground state.", "The magnetic order is undecided, since the lowest states are too close to rank with confidence."]}, "run_times": {"this_property": ["Drawing of randomly displaced supercells: 2 s on 4 vCPUs (Intel Xeon).", "r²SCAN single point, 62 runs (spin-polarised): from 27 s (72 atoms, 2×2×2 k-mesh) to 13 min (120 atoms, 18 k-points) on 16 vCPUs, summing to 2.7 h.", "PBEsol+U single point, 4 runs (24 atoms, spin-polarised): from 15 s (3×3×3 k-mesh, light settings) to 82 s (36 k-points) on 4 vCPUs (AMD EPYC), summing to 2.5 min.", "PBEsol+U single point (24 atoms, 144 k-points, spin-polarised): 22 s on 16 vCPUs (AMD EPYC).", "PBEsol+U search for the lowest filling of the orbitals, 2 runs (24 atoms, 3×3×3 k-mesh, spin-polarised, light settings): 15 s to 11 min each on 4 vCPUs.", "PBEsol+U relaxation (24 atoms, 36 k-points, spin-polarised, 5 steps): 40 s on 16 vCPUs (AMD EPYC).", "PBEsol+U single point with band energies, 3 runs (24 atoms, 144 k-points, spin-polarised): from 29 s (bands at 15 k-points) to 34 s (bands at 19 k-points) on 16 vCPUs (AMD EPYC), summing to 97 s.", "PBEsol+U DFPT permittivity and Born charges with their ground state (24 atoms, 36 k-points, spin-polarised): 3.9 min on 16 vCPUs (AMD EPYC).", "phono3py, harmonic phonons, after a fit of force constants to given forces (24 atoms, 350 q-points): 71 s on 16 vCPUs (Intel Xeon).", "phono3py, phonon Boltzmann transport by relaxation times with three-phonon scattering, after a fit of force constants to given forces (24 atoms, 350 q-points): 3.4 min on 16 vCPUs (Intel Xeon).", "Together these used 46 vCPU-hours."]}}